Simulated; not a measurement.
{"formula": "ThCu2Si2", "space_group": "I4/mmm", "property": "Seebeck coefficient against doping and temperature", "of": {"carriers": "holes"}, "method": {"name": "Boltzmann equation at a constant relaxation time, on HSE06's bands with spin–orbit coupling, as our own script fitted them to its levels and r²SCAN's", "program": "The DFT code and BoltzTraP2 26.3.1", "known_error": "In our tests on five undoped semimetals at 300 K, it had the wrong sign in two, and missed the measured coefficients by 8 to 79 μV/K, while it gave another, Fe₂VAl, a false gap of about 1 eV. In later tests with the DFT code on ScAs and WSi₂, whose bands overlap by over 1 eV, it had the right signs, and missed their small coefficients by up to 7 μV/K. Our only test on a doped crystal whose bands overlap by over 0.1 eV in r²SCAN was Cu₃SbSe₄, which is really a semiconductor, and there it missed measured coefficients by up to 370 μV/K."}, "notes": ["Each mass is that of one parabolic band with as many holes and the same conductivity or Seebeck coefficient. Those are of the holes alone, and count the undoped crystal's own among them.", "The values without an axis are for grains of all orientations side by side.", "While one sign of carrier conducts, the coefficient depends on how the relaxation time changes with energy, and not on its length. The second set of values has scattering in proportion to the density of states, which in doped crystals missed measurements by more, nearly always falling short, and sometimes had the wrong sign. Among undoped semimetals it had the measured sign in CoSi, NbP, NbAs, TaAs and ScAs, but on r²SCAN's bands not in Fe₂VAl.", "Doping only moves the Fermi level in the static crystal's bands, which is crude at 10²¹ per cm³. Phonon drag and polarons are left out, and whether the crystal can be so doped or so heated isn't calculated."], "caution": "Some of these results are doubtful; see the notes after them.", "structure": {"cell": {"a": 4.118, "c": 9.747}, "sites": [["Th", "2a", 0, 0, 0], ["Cu", "4d", 0, 0.5, 0.25], ["Si", "4e", 0, 0, 0.3773]], "relaxed_in": "r²SCAN", "starting_structure": "a calculated one from the Materials Project"}, "values": {"seebeck_coefficient_microvolt_per_K": null}, "ground_state": {"method": "r²SCAN", "program": "dft", "energy_above_hull_meV_per_atom": 0, "magnetic_order": "none"}, "notes_on_the_results": {"notes": ["The interpolation misses further points by about 15 meV, which is more than our check allows. So the figures are only a guide, and aren't counted as this crystal's values.", "The bands are r²SCAN's, corrected by a fit to HSE06's own levels at 80 k-points. Near the edges the fit misses a point that is left out of it by about 11 meV, on average.", "The bands have an overlap of 1.93 eV, against an overlap of 1.50 eV in r²SCAN with spin–orbit coupling. A narrow gap or an overlap can change much with the method, and these results with it. HSE06 places f bands only roughly, so these results would be unreliable if the narrow f bands of Th lay near a band edge, which this calculation doesn't tell.", "Within 0.3 eV of their top, the valence bands have maxima at the zone-boundary point k = (0, 0, 1) (one valley). Here k is in the reciprocal axes of the conventional cell. Valleys with a barrier of under 15 meV between them count as one.", "BoltzTraP2 interpolated the bands from 840 k-points that symmetry leaves distinct, and misses further points in and around the overlap by about 15 meV.", "If the real crystal has a gap, even HSE06 may leave it too narrow or closed, since the structure was relaxed without one, which can move the bonds that set it.", "The undoped crystal's own electrons and holes change the coefficient by 10 μV/K or more up to 10²¹ per cm³ at 300 K, up to 10²¹ at 600 K and up to 10²¹ at 900 K, and the second set's often at heavier doping and lower temperature too. Those values hang on the overlap, and on giving electrons and holes the same relaxation time.", "The undoped values hang on the overlap, and the coefficient above all on the assumption that electrons and holes have the same relaxation time. At 300 and 600 K the two sets disagree even in its sign, so the bands alone don't settle it.", "The highest power factor is sought among the dopings of 10¹⁷ to 10²¹ per cm³ that give the coefficient the carriers' own sign, and leave the Fermi level within 0.5 eV of the overlap. At 300, 600 and 900 K it is still rising at one of those limits. At 300, 600 and 900 K its coefficient is under 100 μV/K in size, so the carriers' own conduction of heat would leave a poor thermoelectric.", "The remaining notes are on the crystal's structure and ground state.", "Learned potentials relaxed some other structures of this formula and put them higher, and DFT didn't calculate them, so one may still be lower."]}, "run_times": {"this_property": ["r²SCAN+SOC single point with band energies, 9 runs (5 atoms, 600 k-points): from 6 s (bands at 38 k-points) to 22 s (bands at 131 k-points) on 16 vCPUs, summing to 2.0 min.", "r²SCAN+SOC single point with band energies, 2 runs (5 atoms, 600 k-points): 12 s (bands at 17 k-points) and 31 s (bands at 12 k-points) on 4 vCPUs.", "Gaussian-process model of a hybrid's correction to the bands, 4 runs: 2 s each on 4 vCPUs (AMD EPYC), summing to 8 s.", "HSE06+SOC single point with band energies, 3 runs (5 atoms, 75 k-points, light settings): from 23 s to 73 s (both of those: bands at 20 k-points) on 16 vCPUs, summing to 2.7 min.", "BoltzTraP2, band interpolation and Boltzmann transport (5 atoms, 11 bands, 840 irreducible k-points): 61 s on 4 vCPUs (AMD EPYC).", "BoltzTraP2, band interpolation and search for valleys (5 atoms, 11 bands, 840 irreducible k-points): 49 s on 4 vCPUs (AMD EPYC).", "Together these used 86 vCPU-minutes."]}}